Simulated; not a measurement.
{"series": "insertion in a surface bond, as the reaction changes (crystal: 4H-SiC; face: (0001); cover of the other sites: H; other atom's group: H; at a surface Si atom)", "what_changes": "the reaction", "about": "These values are gathered from the members' own records, and the series may have further members that aren't given here. A pair of members is compared in the methods that have both. The methods disagree on it if two put it in opposite orders, each by more than any stated margin, and it's otherwise too close to tell if one is within that margin. Signs are counted likewise. A percentage is null where the mean size is within the margin. Agreement between methods doesn't show that they're right.", "quantities": [{"quantity": "the barrier from the lowest earlier minimum on the surface to the saddle, in eV", "methods_and_checks": ["Plane-wave PAW DFT on slabs in the DFT code, with no zero-point terms. A learned potential proposed the structures, r²SCAN+rVV10 converged them, and any other method is a single point on those. This sort of step hasn't been checked against measurements. Where 17 of our saddles' energies from the gas were set against experiments, mostly for small molecules on silicon and metals, r²SCAN+rVV10 was off by 0.38 eV on average (70% of their mean size), and too low in 16. On the same structures the error was 0.30 eV (55%) in rev-vdW-DF2, 0.28 eV (51%) in RPBE. RPBE has no dispersion term, so can put a state that dispersion binds, as it does a large adsorbed molecule, far too high. The methods' agreement is therefore also counted without it. A value “on a cluster” is a hybrid's on the slab, corrected to the named method on a cluster that is cut from it, and so isn't independent of that hybrid's."], "members": [{"member": "SiCl₂(g) + CH₃* → CH₂(SiHCl₂)*", "r²SCAN+rVV10": 1.89, "CCSD(T) on a cluster": 2.16, "HSE06-D3(BJ)": 2.12, "rev-vdW-DF2": 1.98, "RPBE": 1.99, "ωB97M-V": 2.33}, {"member": "SiH₂(g) + CH₃* → CH₂(SiH₃)*", "note": "Its own record lists a doubt.", "r²SCAN+rVV10": 0.72, "CCSD(T) on a cluster": 0.96, "HSE06-D3(BJ)": 0.86, "rev-vdW-DF2": 0.74, "RPBE": 0.83, "ωB97M-V": 1.07}], "agreement": {"margin": 0.03, "all methods but CCSD(T) on a cluster and RPBE": {"on_each_member's_sign": {"agree": 2, "disagree": 0}, "on_each_pair's_order": {"agree": 1, "disagree": 0}}, "all methods": {"on_each_member's_sign": {"agree": 2, "disagree": 0}, "on_each_pair's_order": {"agree": 1, "disagree": 0}}, "HSE06-D3(BJ) against r²SCAN+rVV10": {"on_each_member's_sign": {"agree": 2, "disagree": 0}, "on_each_pair's_order": {"agree": 1, "disagree": 0}, "mean_difference": 0.185, "mean_absolute_difference_as_percent_of_the_mean_size": 14.2, "mean_absolute_difference_in_changes_between_members_as_percent_of_their_mean_size": 7.7}, "rev-vdW-DF2 against r²SCAN+rVV10": {"on_each_member's_sign": {"agree": 2, "disagree": 0}, "on_each_pair's_order": {"agree": 1, "disagree": 0}, "mean_difference": 0.055, "mean_absolute_difference_as_percent_of_the_mean_size": 4.2, "mean_absolute_difference_in_changes_between_members_as_percent_of_their_mean_size": 6.0}, "ωB97M-V against r²SCAN+rVV10": {"on_each_member's_sign": {"agree": 2, "disagree": 0}, "on_each_pair's_order": {"agree": 1, "disagree": 0}, "mean_difference": 0.395, "mean_absolute_difference_as_percent_of_the_mean_size": 30.3, "mean_absolute_difference_in_changes_between_members_as_percent_of_their_mean_size": 7.7}, "CCSD(T) on a cluster against r²SCAN+rVV10": {"on_each_member's_sign": {"agree": 2, "disagree": 0}, "on_each_pair's_order": {"agree": 1, "disagree": 0}, "mean_difference": 0.255, "mean_absolute_difference_as_percent_of_the_mean_size": 19.5, "mean_absolute_difference_in_changes_between_members_as_percent_of_their_mean_size": 2.6}, "RPBE against r²SCAN+rVV10": {"on_each_member's_sign": {"agree": 2, "disagree": 0}, "on_each_pair's_order": {"agree": 1, "disagree": 0}, "mean_difference": 0.105, "mean_absolute_difference_as_percent_of_the_mean_size": 8.0, "mean_absolute_difference_in_changes_between_members_as_percent_of_their_mean_size": 0.9}}}, {"quantity": "the largest rise on the whole way from the reactants to the products, any desorption included, in eV", "methods_and_checks": ["Plane-wave PAW DFT on slabs in the DFT code, with no zero-point terms. A learned potential proposed the structures, r²SCAN+rVV10 converged them, and any other method is a single point on those. This sort of step hasn't been checked against measurements. Where 17 of our saddles' energies from the gas were set against experiments, mostly for small molecules on silicon and metals, r²SCAN+rVV10 was off by 0.38 eV on average (70% of their mean size), and too low in 16. On the same structures the error was 0.30 eV (55%) in rev-vdW-DF2, 0.28 eV (51%) in RPBE. RPBE has no dispersion term, so can put a state that dispersion binds, as it does a large adsorbed molecule, far too high. The methods' agreement is therefore also counted without it. A value “on a cluster” is a hybrid's on the slab, corrected to the named method on a cluster that is cut from it, and so isn't independent of that hybrid's."], "members": [{"member": "SiCl₂(g) + CH₃* → CH₂(SiHCl₂)*", "r²SCAN+rVV10": 1.89, "CCSD(T) on a cluster": 2.16, "HSE06-D3(BJ)": 2.12, "rev-vdW-DF2": 1.98, "RPBE": 2.15, "ωB97M-V": 2.33}, {"member": "SiH₂(g) + CH₃* → CH₂(SiH₃)*", "note": "Its own record lists a doubt.", "r²SCAN+rVV10": 0.72, "CCSD(T) on a cluster": 0.96, "HSE06-D3(BJ)": 0.86, "rev-vdW-DF2": 0.74, "RPBE": 0.83, "ωB97M-V": 1.07}], "agreement": {"margin": 0.03, "all methods but CCSD(T) on a cluster and RPBE": {"on_each_member's_sign": {"agree": 2, "disagree": 0}, "on_each_pair's_order": {"agree": 1, "disagree": 0}}, "all methods": {"on_each_member's_sign": {"agree": 2, "disagree": 0}, "on_each_pair's_order": {"agree": 1, "disagree": 0}}, "HSE06-D3(BJ) against r²SCAN+rVV10": {"on_each_member's_sign": {"agree": 2, "disagree": 0}, "on_each_pair's_order": {"agree": 1, "disagree": 0}, "mean_difference": 0.185, "mean_absolute_difference_as_percent_of_the_mean_size": 14.2, "mean_absolute_difference_in_changes_between_members_as_percent_of_their_mean_size": 7.7}, "rev-vdW-DF2 against r²SCAN+rVV10": {"on_each_member's_sign": {"agree": 2, "disagree": 0}, "on_each_pair's_order": {"agree": 1, "disagree": 0}, "mean_difference": 0.055, "mean_absolute_difference_as_percent_of_the_mean_size": 4.2, "mean_absolute_difference_in_changes_between_members_as_percent_of_their_mean_size": 6.0}, "ωB97M-V against r²SCAN+rVV10": {"on_each_member's_sign": {"agree": 2, "disagree": 0}, "on_each_pair's_order": {"agree": 1, "disagree": 0}, "mean_difference": 0.395, "mean_absolute_difference_as_percent_of_the_mean_size": 30.3, "mean_absolute_difference_in_changes_between_members_as_percent_of_their_mean_size": 7.7}, "CCSD(T) on a cluster against r²SCAN+rVV10": {"on_each_member's_sign": {"agree": 2, "disagree": 0}, "on_each_pair's_order": {"agree": 1, "disagree": 0}, "mean_difference": 0.255, "mean_absolute_difference_as_percent_of_the_mean_size": 19.5, "mean_absolute_difference_in_changes_between_members_as_percent_of_their_mean_size": 2.6}, "RPBE against r²SCAN+rVV10": {"on_each_member's_sign": {"agree": 2, "disagree": 0}, "on_each_pair's_order": {"agree": 1, "disagree": 0}, "mean_difference": 0.185, "mean_absolute_difference_as_percent_of_the_mean_size": 14.2, "mean_absolute_difference_in_changes_between_members_as_percent_of_their_mean_size": 12.8}}}, {"quantity": "the saddle's energy from the gas, in eV", "methods_and_checks": ["Plane-wave PAW DFT on slabs in the DFT code, with no zero-point terms. A learned potential proposed the structures, r²SCAN+rVV10 converged them, and any other method is a single point on those. This sort of step hasn't been checked against measurements. Where 17 of our saddles' energies from the gas were set against experiments, mostly for small molecules on silicon and metals, r²SCAN+rVV10 was off by 0.38 eV on average (70% of their mean size), and too low in 16. On the same structures the error was 0.30 eV (55%) in rev-vdW-DF2, 0.28 eV (51%) in RPBE. RPBE has no dispersion term, so can put a state that dispersion binds, as it does a large adsorbed molecule, far too high. The methods' agreement is therefore also counted without it. A value “on a cluster” is a hybrid's on the slab, corrected to the named method on a cluster that is cut from it, and so isn't independent of that hybrid's."], "members": [{"member": "SiCl₂(g) + CH₃* → CH₂(SiHCl₂)*", "r²SCAN+rVV10": 1.52, "CCSD(T) on a cluster": 1.8, "HSE06-D3(BJ)": 1.56, "rev-vdW-DF2": 1.63, "RPBE": 2.15, "ωB97M-V": 1.97}, {"member": "SiH₂(g) + CH₃* → CH₂(SiH₃)*", "note": "Its own record lists a doubt.", "r²SCAN+rVV10": 0.37, "CCSD(T) on a cluster": 0.73, "HSE06-D3(BJ)": 0.43, "rev-vdW-DF2": 0.42, "RPBE": 0.81, "ωB97M-V": 0.8}], "agreement": {"margin": 0.03, "all methods but CCSD(T) on a cluster and RPBE": {"on_each_member's_sign": {"agree": 2, "disagree": 0}, "on_each_pair's_order": {"agree": 1, "disagree": 0}}, "all methods": {"on_each_member's_sign": {"agree": 2, "disagree": 0}, "on_each_pair's_order": {"agree": 1, "disagree": 0}}, "HSE06-D3(BJ) against r²SCAN+rVV10": {"on_each_member's_sign": {"agree": 2, "disagree": 0}, "on_each_pair's_order": {"agree": 1, "disagree": 0}, "mean_difference": 0.05, "mean_absolute_difference_as_percent_of_the_mean_size": 5.3, "mean_absolute_difference_in_changes_between_members_as_percent_of_their_mean_size": 1.7}, "rev-vdW-DF2 against r²SCAN+rVV10": {"on_each_member's_sign": {"agree": 2, "disagree": 0}, "on_each_pair's_order": {"agree": 1, "disagree": 0}, "mean_difference": 0.08, "mean_absolute_difference_as_percent_of_the_mean_size": 8.5, "mean_absolute_difference_in_changes_between_members_as_percent_of_their_mean_size": 5.2}, "ωB97M-V against r²SCAN+rVV10": {"on_each_member's_sign": {"agree": 2, "disagree": 0}, "on_each_pair's_order": {"agree": 1, "disagree": 0}, "mean_difference": 0.44, "mean_absolute_difference_as_percent_of_the_mean_size": 46.6, "mean_absolute_difference_in_changes_between_members_as_percent_of_their_mean_size": 1.7}, "CCSD(T) on a cluster against r²SCAN+rVV10": {"on_each_member's_sign": {"agree": 2, "disagree": 0}, "on_each_pair's_order": {"agree": 1, "disagree": 0}, "mean_difference": 0.32, "mean_absolute_difference_as_percent_of_the_mean_size": 33.9, "mean_absolute_difference_in_changes_between_members_as_percent_of_their_mean_size": 7.0}, "RPBE against r²SCAN+rVV10": {"on_each_member's_sign": {"agree": 2, "disagree": 0}, "on_each_pair's_order": {"agree": 1, "disagree": 0}, "mean_difference": 0.535, "mean_absolute_difference_as_percent_of_the_mean_size": 56.6, "mean_absolute_difference_in_changes_between_members_as_percent_of_their_mean_size": 16.5}}}, {"quantity": "the adsorption energy, in eV", "methods_and_checks": ["Plane-wave PAW DFT on slabs in the DFT code, with no zero-point terms. A learned potential proposed the structures, r²SCAN+rVV10 converged them, and any other method is a single point on those. This sort of step hasn't been checked against measurements. Where 17 of our saddles' energies from the gas were set against experiments, mostly for small molecules on silicon and metals, r²SCAN+rVV10 was off by 0.38 eV on average (70% of their mean size), and too low in 16. On the same structures the error was 0.30 eV (55%) in rev-vdW-DF2, 0.28 eV (51%) in RPBE. RPBE has no dispersion term, so can put a state that dispersion binds, as it does a large adsorbed molecule, far too high. The methods' agreement is therefore also counted without it. A value “on a cluster” is a hybrid's on the slab, corrected to the named method on a cluster that is cut from it, and so isn't independent of that hybrid's."], "members": [{"member": "SiCl₂(g) + CH₃* → CH₂(SiHCl₂)*", "r²SCAN+rVV10": -0.37, "CCSD(T) on a cluster": -0.36, "HSE06-D3(BJ)": -0.56, "rev-vdW-DF2": -0.35, "RPBE": 0.16, "ωB97M-V": -0.36}, {"member": "SiH₂(g) + CH₃* → CH₂(SiH₃)*", "note": "Its own record lists a doubt.", "r²SCAN+rVV10": -0.35, "CCSD(T) on a cluster": -0.23, "HSE06-D3(BJ)": -0.43, "rev-vdW-DF2": -0.32, "RPBE": -0.02, "ωB97M-V": -0.27}], "agreement": {"margin": 0.03, "all methods but CCSD(T) on a cluster and RPBE": {"on_each_member's_sign": {"agree": 2, "disagree": 0}, "on_each_pair's_order": {"agree": 0, "disagree": 0, "too_close_to_tell": 1}}, "all methods": {"on_each_member's_sign": {"agree": 0, "disagree": 1, "too_close_to_tell": 1}, "on_each_pair's_order": {"agree": 0, "disagree": 1}}, "HSE06-D3(BJ) against r²SCAN+rVV10": {"on_each_member's_sign": {"agree": 2, "disagree": 0}, "on_each_pair's_order": {"agree": 0, "disagree": 0, "too_close_to_tell": 1}, "mean_difference": -0.135, "mean_absolute_difference_as_percent_of_the_mean_size": 37.5, "mean_absolute_difference_in_changes_between_members_as_percent_of_their_mean_size": null}, "rev-vdW-DF2 against r²SCAN+rVV10": {"on_each_member's_sign": {"agree": 2, "disagree": 0}, "on_each_pair's_order": {"agree": 0, "disagree": 0, "too_close_to_tell": 1}, "mean_difference": 0.025, "mean_absolute_difference_as_percent_of_the_mean_size": 6.9, "mean_absolute_difference_in_changes_between_members_as_percent_of_their_mean_size": null}, "ωB97M-V against r²SCAN+rVV10": {"on_each_member's_sign": {"agree": 2, "disagree": 0}, "on_each_pair's_order": {"agree": 0, "disagree": 0, "too_close_to_tell": 1}, "mean_difference": 0.045, "mean_absolute_difference_as_percent_of_the_mean_size": 12.5, "mean_absolute_difference_in_changes_between_members_as_percent_of_their_mean_size": null}, "CCSD(T) on a cluster against r²SCAN+rVV10": {"on_each_member's_sign": {"agree": 2, "disagree": 0}, "on_each_pair's_order": {"agree": 0, "disagree": 0, "too_close_to_tell": 1}, "mean_difference": 0.065, "mean_absolute_difference_as_percent_of_the_mean_size": 18.1, "mean_absolute_difference_in_changes_between_members_as_percent_of_their_mean_size": null}, "RPBE against r²SCAN+rVV10": {"on_each_member's_sign": {"agree": 0, "disagree": 1, "too_close_to_tell": 1}, "on_each_pair's_order": {"agree": 0, "disagree": 0, "too_close_to_tell": 1}, "mean_difference": 0.43, "mean_absolute_difference_as_percent_of_the_mean_size": 119.4, "mean_absolute_difference_in_changes_between_members_as_percent_of_their_mean_size": null}}}, {"quantity": "the reaction energy, in eV", "methods_and_checks": ["Plane-wave PAW DFT on slabs in the DFT code, with no zero-point terms. A learned potential proposed the structures, r²SCAN+rVV10 converged them, and any other method is a single point on those. This sort of step hasn't been checked against measurements. Where 17 of our saddles' energies from the gas were set against experiments, mostly for small molecules on silicon and metals, r²SCAN+rVV10 was off by 0.38 eV on average (70% of their mean size), and too low in 16. On the same structures the error was 0.30 eV (55%) in rev-vdW-DF2, 0.28 eV (51%) in RPBE. RPBE has no dispersion term, so can put a state that dispersion binds, as it does a large adsorbed molecule, far too high. The methods' agreement is therefore also counted without it. A value “on a cluster” is a hybrid's on the slab, corrected to the named method on a cluster that is cut from it, and so isn't independent of that hybrid's."], "members": [{"member": "SiCl₂(g) + CH₃* → CH₂(SiHCl₂)*", "r²SCAN+rVV10": -1.64, "CCSD(T) on a cluster": -1.58, "HSE06-D3(BJ)": -1.73, "rev-vdW-DF2": -1.31, "RPBE": -0.77, "ωB97M-V": -1.49}, {"member": "SiH₂(g) + CH₃* → CH₂(SiH₃)*", "note": "Its own record lists a doubt.", "r²SCAN+rVV10": -2.53, "CCSD(T) on a cluster": -2.34, "HSE06-D3(BJ)": -2.56, "rev-vdW-DF2": -2.28, "RPBE": -1.9, "ωB97M-V": -2.32}], "agreement": {"margin": 0.03, "all methods but CCSD(T) on a cluster and RPBE": {"on_each_member's_sign": {"agree": 2, "disagree": 0}, "on_each_pair's_order": {"agree": 1, "disagree": 0}}, "all methods": {"on_each_member's_sign": {"agree": 2, "disagree": 0}, "on_each_pair's_order": {"agree": 1, "disagree": 0}}, "HSE06-D3(BJ) against r²SCAN+rVV10": {"on_each_member's_sign": {"agree": 2, "disagree": 0}, "on_each_pair's_order": {"agree": 1, "disagree": 0}, "mean_difference": -0.06, "mean_absolute_difference_as_percent_of_the_mean_size": 2.9, "mean_absolute_difference_in_changes_between_members_as_percent_of_their_mean_size": 6.7}, "rev-vdW-DF2 against r²SCAN+rVV10": {"on_each_member's_sign": {"agree": 2, "disagree": 0}, "on_each_pair's_order": {"agree": 1, "disagree": 0}, "mean_difference": 0.29, "mean_absolute_difference_as_percent_of_the_mean_size": 13.9, "mean_absolute_difference_in_changes_between_members_as_percent_of_their_mean_size": 9.0}, "ωB97M-V against r²SCAN+rVV10": {"on_each_member's_sign": {"agree": 2, "disagree": 0}, "on_each_pair's_order": {"agree": 1, "disagree": 0}, "mean_difference": 0.18, "mean_absolute_difference_as_percent_of_the_mean_size": 8.6, "mean_absolute_difference_in_changes_between_members_as_percent_of_their_mean_size": 6.7}, "CCSD(T) on a cluster against r²SCAN+rVV10": {"on_each_member's_sign": {"agree": 2, "disagree": 0}, "on_each_pair's_order": {"agree": 1, "disagree": 0}, "mean_difference": 0.125, "mean_absolute_difference_as_percent_of_the_mean_size": 6.0, "mean_absolute_difference_in_changes_between_members_as_percent_of_their_mean_size": 14.6}, "RPBE against r²SCAN+rVV10": {"on_each_member's_sign": {"agree": 2, "disagree": 0}, "on_each_pair's_order": {"agree": 1, "disagree": 0}, "mean_difference": 0.75, "mean_absolute_difference_as_percent_of_the_mean_size": 36.0, "mean_absolute_difference_in_changes_between_members_as_percent_of_their_mean_size": 27.0}}}]}